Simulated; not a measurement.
{"formula": "Fr2KRhF6", "space_group": "Fm-3m", "property": "band gap", "method": {"name": "HSE06, without phonons or spin–orbit coupling, but for the values that name the coupling", "program": "dft", "known_error": "In our tests on 13 compounds of Ru, Rh or Os without moments, to which it gave under 2.3 eV, HSE06's gap was always wider than the measured one, by 0.35 eV on average."}, "notes": ["If this gap lies between the filled and the empty d levels of Rh, excitations within that shell can absorb light far below it.", "The change that spin–orbit coupling makes to the gap is from HSE06 made self-consistent with it.", "The remaining notes are on the crystal's structure and ground state.", "Nearly all the compounds of Fr from which the hull is built are copies of like elements' compounds, so a missing competing phase is likelier than usual."], "values": {"band_gap_eV": 4.62, "gap_type": "direct", "valence_top_at": "X", "conduction_bottom_at": "X", "least_direct_gap_eV": 4.62, "band_gap_with_spin_orbit_eV": 4.5, "least_direct_gap_with_spin_orbit_eV": 4.5}, "structure": {"cell": {"a": 9.156}, "sites": [["Fr", "8c", 0.25, 0.25, 0.25], ["K", "4a", 0, 0, 0], ["Rh", "4b", 0.5, 0.5, 0.5], ["F", "24e", 0.2822, 0, 0]], "relaxed_in": "r²SCAN", "starting_structure": "a guess, made by putting other elements into another crystal's structure, with its cell estimated from like compounds, by learned potentials and a fit to DFT's volumes"}, "ground_state": {"method": "r²SCAN", "program": "dft", "energy_above_hull_meV_per_atom": 0, "band_gap_eV": 2.73, "band_gap_with_spin_orbit_eV": 2.62, "magnetic_order": "none"}, "run_times": {"this_property": ["HSE06 single point (10 atoms, 4×4×4 k-mesh): 6 s on 16 vCPUs (AMD EPYC).", "HSE06 single point with band energies (10 atoms, 3×3×3 k-mesh, bands at 1 k-point): 11 s on 16 vCPUs (Intel Xeon).", "HSE06+SOC single point with band energies (10 atoms, 3×3×3 k-mesh, bands at 1 k-point): 3.1 min on 32 vCPUs (Intel Xeon).", "Together these used 1.7 vCPU-hours."]}}